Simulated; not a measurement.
{"formula": "Zr3NiIr2Zn2Ga", "space_group": "Amm2", "property": "Bader charges", "method": {"name": "r²SCAN, with Bader's analysis of the density", "program": "our DFT code", "known_error": "In our tests on over 100 crystals, our DFT code's and VASP's mean charges of an element differed by 0.01 e in the median, and by about 0.3 e at most, in perchlorates, where our DFT code's match a calculation with all the electrons."}, "notes": ["A Bader charge is not an oxidation state: in a salt it's usually smaller, and in an alloy it also counts how the atoms share the space.", "Our own script averages the atoms' charges, and gives any maximum of the density on a bond between two like atoms of a non-metal or metalloid to those atoms.", "Electrons between the atoms, as in an electride, count as an atom's unless the density has a maximum there.", "The values leave out spin–orbit coupling."], "values": {"mean_charges_e": {"Zr": 1.67, "Ni": -0.86, "Ir": -1.92, "Zn": -0.12, "Ga": -0.07}, "mean_basin_volumes_Å3": {"Zr": 13.4, "Ni": 15.6, "Ir": 23.8, "Zn": 14.9, "Ga": 15.7}}, "structure": {"cell": {"a": 3.344, "b": 12.45, "c": 7.151}, "sites": [["Zr", "2a", 0, 0, 0], ["Zr", "4d", 0, 0.2006, 0.4042], ["Ni", "2a", 0, 0, 0.5987], ["Ir", "4e", 0.5, 0.1656, 0.1039], ["Zn", "4e", 0.5, 0.1272, 0.7299], ["Ga", "2b", 0.5, 0, 0.3524]], "relaxed_in": "r²SCAN", "starting_structure": "a calculated one from the Open Quantum Materials Database"}, "ground_state": {"method": "r²SCAN", "program": "our DFT code", "energy_above_hull_meV_per_atom": 51, "magnetic_order": "none"}, "run_times": {"this_property": ["Our DFT code, r²SCAN single point with Bader charges (9 atoms, 600 k-points): 45 s on 4 vCPUs (AMD EPYC)."]}}